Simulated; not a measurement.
{"formula": "KAgMnI4", "space_group": "I-4", "property": "relaxed structure and formation energy", "method": {"name": "r²SCAN+U+rVV10 (U = 1.7 eV on Mn)", "program": "our DFT code", "known_error": "On oxides and halides with a U in our tests, it missed measured formation enthalpies by 0.03 eV per atom and volumes by 2% on average. Its competing phases and elements may have used any of our builds. Put on one zero, their energies agreed within 0.13 meV per atom in nine of ten, but about one magnetic run in fifty ended in another state."}, "notes": ["A learned potential took the relaxation's first steps, and DFT finished it. No distortion of lower symmetry was looked for, except any that an order of spins or orbitals brings, so the crystal may be unstable against one.", "The values with spin–orbit coupling rest on a further run, with no atom moved and the spins started along c. All the others leave it out. In our tests on six compounds, our DFT code and VASP differed by 0.01 eV per atom on average in the coupling's effect on the formation energy.", "The hull is built from a list of measured and predicted phases of these elements, in the same method. Most of those were relaxed by a learned potential and then loosely by DFT, which in a few left the potential's cell as it was.", "The energies of the metals with a U, and of O₂, F₂ and Cl₂, each have a shift that is fitted to measured formation enthalpies.", "The formation energy is relative to bcc K, fcc Ag, Mn's fitted energy and solid I₂.", "Our list of phases has no other structure of this formula, so none was compared.", "Its gap is called direct or indirect in the zone of the magnetic cell, which is twice as large as the crystal's primitive cell and folds its bands.", "In our tests on five chlorides and bromides, the gap in r²SCAN with a U was up to 1.5 eV too narrow.", "With spin–orbit coupling a gap in r²SCAN+U+rVV10 is usually too narrow, so it needn't be nearer the real one than the gap without.", "r²SCAN+U+rVV10 can choose the wrong magnetic order, or give one to a crystal that really has none."], "caution": "Some of these results are doubtful; see the notes after them.", "structure": {"cell": {"a": 7.829, "c": 8.902}, "sites": [["K", "2a", 0, 0, 0], ["Ag", "2b", 0, 0, 0.5], ["Mn", "2c", 0, 0.5, 0.25], ["I", "8g", 0.2049, 0.2283, 0.3338]], "relaxed_in": "r²SCAN+U+rVV10 (U = 1.7 eV on Mn)", "before_relaxation": {"source": "a calculated one from the Alexandria database", "space_group": "I-4", "cell": {"a": 7.703, "c": 11.285}, "sites": [["K", "2a", 0, 0, 0], ["Ag", "2b", 0, 0, 0.5], ["Mn", "2c", 0, 0.5, 0.25], ["I", "8g", 0.1852, 0.2475, 0.3594]]}}, "values": {"formation_energy_eV_per_atom": -0.862, "energy_above_hull_meV_per_atom": 63, "band_gap_eV": 2.99, "gap_is_direct": false, "least_direct_gap_eV": 3.04, "density_g_per_cm3": 4.32, "volume_Å3_per_atom": 38.97, "magnetic_order": "antiferromagnetic", "kind_of_order_is_decided_in_this_method": true, "net_moment_μB_per_formula_unit": 0.0, "formation_energy_with_spin_orbit_eV_per_atom": -0.847, "band_gap_with_spin_orbit_eV": 2.82, "dimensions_of_bonding": 3, "is_polar": false, "nearest_neighbours_Å": {"Mn–I": 2.77, "Ag–I": 2.82, "K–I": 3.47}, "neighbours": {"K": "8 I (4 at 3.47 and 4 at 3.82 Å) [KI₈ triangular dodecahedron]", "Ag": "4 I at 2.82 Å [AgI₄ tetrahedron, angles 106 to 117°]", "Mn": "4 I at 2.77 Å [MnI₄, with angles of 94 and 149°]", "I": "1 Mn at 2.77 Å, 1 Ag at 2.82 Å (Mn–I–Ag 107°) and 2 K at 3.47 and 3.82 Å"}, "lowest_mixture_of_other_formulas": [{"formula": "MnI2", "space_group": "P-3m1", "share_of_atoms": 0.429, "formation_energy_eV_per_atom": -0.848, "structure_is_from": "the Materials Project"}, {"formula": "K2AgI3", "space_group": "Pnma", "share_of_atoms": 0.429, "formation_energy_eV_per_atom": -1.221, "structure_is_from": "the Materials Project"}, {"formula": "AgI", "space_group": "P6_3mc", "share_of_atoms": 0.143, "formation_energy_eV_per_atom": -0.269, "structure_is_from": "the Materials Project"}], "energy_above_that_mixture_meV_per_atom": 63}, "notes_on_the_results": {"notes": ["The crystal's relaxation moved far from the starting structure.", "Through its 4 I, Ag shares corners with 4 Mn. Through its 4 I, Mn shares corners with 4 Ag. That count leaves out K.", "The spins lie 7.1 Å or more apart and hardly couple, so they would be paramagnetic at all but the lowest temperatures.", "Occupations of the d shells' natural orbitals, out of 1 for each spin, with U = 1.7 eV on Mn: Mn, majority 1.00 × 3, 0.99 × 2 and minority 0.14, 0.04 × 2, 0.03, 0.02."]}, "run_times": {"relaxation_and_ground_state": ["The learned potential PET-OMat, first guess at the structure, which DFT may not use (7 atoms): 7 s on 4 vCPUs (AMD EPYC).", "Our DFT code, r²SCAN+U+rVV10 single point, 7 runs (spin-polarised): from 12 s (7 atoms, 3×3×3 k-mesh) to 44 s (14 atoms, 16 k-points, light settings) on 4 vCPUs (Intel Xeon), summing to 3.5 min.", "Our DFT code, r²SCAN+U+rVV10 single point, 2 runs (14 atoms, spin-polarised, light settings): 23 s (36 k-points) and 43 s (54 k-points) on 16 vCPUs (Intel Xeon).", "Our DFT code, r²SCAN+U+rVV10 relaxation, 2 runs (7 atoms, spin-polarised): 32 s (32 k-points, 2 steps) and 66 s (3×3×3 k-mesh, 8 steps) on 4 vCPUs (Intel Xeon).", "Our DFT code, r²SCAN+U+rVV10 relaxation, 2 runs (spin-polarised, 2 steps): 9 s (7 atoms, 192 k-points) and 19 s (14 atoms, 96 k-points) on 16 vCPUs (AMD EPYC).", "Our DFT code, r²SCAN+U+rVV10 single point with band energies, 3 runs (14 atoms, spin-polarised): from 15 s (16 k-points, bands at 12 k-points) to 57 s (96 k-points, bands at 11 k-points) on 16 vCPUs, summing to 1.8 min.", "Our DFT code, r²SCAN+U+rVV10+SOC single point with band energies, 2 runs (14 atoms, 16 k-points): 17 s (bands at 12 k-points) and 62 s (with a search for the band edges over many further k-points) on 16 vCPUs.", "Together these used 96 vCPU-minutes."]}}